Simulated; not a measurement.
{"formula": "AgVF6", "space_group": "P4_2/mcm", "property": "spin–orbit splittings at the band edges", "method": {"name": "r²SCAN with spin–orbit coupling", "program": "dft", "known_error": "In our tests on 11 semiconductors with no atom heavier than tellurium, r²SCAN's split-off energies were typically 5% under the measured ones (in Carrier and Wei, arXiv:cond-mat/0403409), while its gaps are usually too narrow, and its spin splittings have had only one test against measurement (Sakano et al., arXiv:1205.3005)."}, "notes": ["The bands, and so the gap, were made self-consistent with spin–orbit coupling, with no atom moved.", "The crystal has an inversion, which with time reversal keeps every level twofold, so no band's spins are split.", "The remaining notes are on the crystal's structure and ground state.", "r²SCAN puts Cu's and Ag's filled d levels too high, so such a compound's gap is typically 1 to 2 eV too narrow, and can close."], "caution": "The crystal's structure or ground state is in some doubt; see the notes after the results.", "structure": {"cell": {"a": 4.79, "c": 9.139}, "sites": [["Ag", "2b", 0, 0, 0.25], ["V", "2c", 0.5, 0.5, 0], ["F", "4i", 0.236, 0.236, 0], ["F", "8o", 0.3128, 0.3128, 0.3624]], "relaxed_in": "r²SCAN", "starting_structure": "a guess, made by putting other elements into another crystal's structure, and relaxing or resizing it with learned potentials"}, "values": {"r²SCAN_gap_without_the_coupling_eV": 1.33, "r²SCAN_gap_with_the_coupling_eV": 1.23, "valence_top_at": "M", "conduction_bottom_at": "M", "valence_spin_splitting_meV": 0, "valence_spin_splitting_coefficient_α_eV_Å": 0, "conduction_spin_splitting_meV": 0, "conduction_spin_splitting_coefficient_α_eV_Å": 0}, "ground_state": {"method": "r²SCAN", "program": "dft", "energy_above_hull_meV_per_atom": 7, "magnetic_order": "none"}, "notes_on_the_results": {"notes": ["Without the coupling, neither edge is a threefold level that lies clear of the other bands, so no split-off energy is given.", "The remaining notes are on the crystal's structure and ground state.", "The crystal lies 7 meV per atom above another structure of this formula, one from Alexandria in space group R-3."]}, "run_times": {"this_property": ["r²SCAN+SOC single point with band energies (16 atoms, 75 k-points, with a search for the band edges over many further k-points): 11 s on 16 vCPUs (AMD EPYC)."]}}